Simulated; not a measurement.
{"material": "amorphous SiO₂/largely crystalline HfO₂ with an oxide layer of 50% Na and 50% Ti", "family": "dipole layers between amorphous silica and largely crystalline hafnia", "design": {"dopant": "Ti", "codopant": "Na", "share": 50}, "added_cations_1e14_per_cm2": {"Na": 3.63, "Ti": 3.63}, "method": "Learned potentials made this structure. NEP89 quenched the two films, and PET-MAD relaxed them, and then, with every mass set to 25 u, melted the middle of the stack at 5000 K, held it at 3200 K for 4.5 ps, cooled it to 1400 K in 9 ps and then to 100 K, and relaxed it. r²SCAN at 500 eV (PAW, Γ point, dipole correction) then relaxed it for up to 12 steps, towards 0.12 eV/Å. Atoms tagged 0 stayed where the potentials put them, and those tagged 2 moved as one body. The undoped stacks' and crystalline oxides' values were calculated beforehand in the DFT code, with the same PAW files. A threshold shift is the vacuum step of a blank, which is the same stack with a layer of HfO₂, less this stack's.", "check_against_measurements": "This method missed its check: for six elements, differences between mean shifts were 0.32 V off, where 0.25 was allowed and predicting no change gives 0.44. That supports a large change's direction, and not its size. The other quantities are unchecked. No measured shift was compared for Na. Measured with Ti alone, in other stacks: about +0.25 V for 1 nm of its oxide (Maeng et al., Applied Physics Letters 96, 082905, 2010).", "limits": "There is no silicon channel, gate metal or fixed charge, and the layer was put at the interface by hand. The potentials have no explicit long-range electrostatics. PET-MAD's energies favour large dipoles more than r²SCAN's do, so it probably exaggerates differences between layers. The slab's free faces can set its gap. The melt's height is fixed by an assumed volume for each oxide, which the added thickness mostly repeats.", "note": "This is one small glass. Its step scatters from glass to glass by 0.6 to 1.2 V, depending on the layer, so only the mean of many is a prediction. A state's shares are as the DFT code divides it among the atoms, and another division would give other shares.", "zero_of_the_shifts": "The blank only adds HfO₂ to HfO₂, which should shift nothing, yet its vacuum step lies 0.26 ± 0.05 V from that of the stack with no layer, for an unknown cause. So the zero of these shifts is unsure by about that much, and those from the blank were mostly more negative than the measured ones.", "threshold_shift_of_all_cells_V": {"mean": -0.97, "standard_error": 0.075, "cells": 127, "mean_from_the_stack_with_no_layer": -0.704}, "r2SCAN": {"vacuum_step_hafnia_less_silica_eV": -0.736, "slab_gap_eV": 3.611, "highest_filled_state_shares": {"O": 0.93, "Si": 0.05, "Hf": 0.0, "Ti": 0.0, "Na": 0.02}, "lowest_empty_state_shares": {"O": 0.2, "Si": 0.01, "Hf": 0.03, "Ti": 0.76, "Na": 0.0}, "threshold_shift_V": -0.603, "largest_force_left_eV_per_angstrom": 0.101, "dopants": {"Na": {"effective_coordination_number": 3.68, "oxygen_bond_angstrom": 2.326, "share_of_its_oxygens_on_Si": 0.71, "share_of_its_oxygens_on_Hf": 0.36}, "Ti": {"effective_coordination_number": 4.17, "oxygen_bond_angstrom": 1.86, "share_of_its_oxygens_on_Si": 0.43, "share_of_its_oxygens_on_Hf": 0.43}}, "Si_O_Si_bridges": 43, "oxygens_on_one_Si": 10, "O_O_bonds": 0}, "structure_from_the_learned_potentials": {"cell_angstrom": [10.5, 10.5, 29.0], "elements": "O Si O O O O Si O O O Si O O O Si O O Si O Si O Si O O O Si O Si Si O Si Si O O O O Si O O O O O Si O O O O O Si Si Si Si O O O O O O O O Si O O Si Si Si O O Si O Si O Hf O O O Hf Hf Hf O O O Hf Hf O O O Hf Hf O O Hf O O O O Hf O O Hf Hf Hf O O O O O O Hf O Hf O O O O O Hf O Hf Hf O Hf O Hf O O O O O O Hf O Hf O O O O O Hf Hf O O O O Ti O Na O O O O O Ti Ti O Na Ti O O O Na Na", "tags": "101011110110010110111010100010111101110000100001001010100100000101101100222222211122122112121111122112221122211121212121212121212211221212111211111111111111111111", "positions_angstrom": [[6.533, 1.672, 14.072], [9.276, 6.598, 9.063], [1.152, 10.112, 10.348], [2.996, 5.014, 5.346], [7.611, 1.813, 11.607], [10.279, 8.074, 11.564], [7.488, 5.633, 13.362], [10.316, 0.079, 12.536], [1.563, 6.036, 7.077], [8.69, 6.323, 10.513], [0.02, 1.664, 12.848], [9.256, 2.443, 7.631], [2.486, 1.594, 9.07], [6.326, 0.95, 16.724], [8.118, 1.306, 7.52], [8.912, 10.214, 10.437], [4.898, 8.097, 10.912], [5.619, 5.34, 8.617], [3.608, 0.189, 11.378], [2.635, 0.254, 10.043], [9.193, 2.228, 13.631], [3.418, 9.474, 7.6], [3.99, 7.129, 14.465], [8.483, 7.932, 8.545], [5.195, 9.471, 13.06], [4.455, 5.193, 6.049], [5.246, 6.572, 5.687], [1.819, 4.564, 6.414], [4.948, 9.649, 11.487], [4.248, 5.209, 7.707], [5.535, 1.56, 15.389], [0.955, 3.754, 10.589], [9.076, 5.994, 12.99], [7.32, 6.209, 14.845], [0.328, 7.123, 9.01], [6.397, 6.353, 12.385], [10.285, 9.685, 11.19], [2.494, 3.77, 10.806], [0.644, 3.569, 8.918], [4.739, 2.2, 7.763], [10.146, 8.079, 6.635], [4.772, 8.794, 7.024], [9.856, 6.466, 11.654], [6.522, 4.073, 8.098], [7.016, 1.912, 6.486], [3.622, 9.763, 9.203], [6.17, 6.789, 8.145], [6.222, 10.302, 10.746], [5.922, 2.996, 7.007], [5.887, 7.631, 6.772], [7.55, 0.658, 10.446], [8.675, 8.676, 7.119], [1.339, 1.705, 13.798], [8.685, 10.321, 7.168], [0.193, 2.587, 11.495], [0.257, 4.085, 6.31], [2.465, 3.141, 6.935], [0.417, 5.292, 11.18], [2.119, 8.528, 7.453], [7.323, 1.287, 8.934], [10.026, 3.853, 7.764], [3.101, 0.407, 6.867], [5.366, 3.873, 5.747], [5.105, 6.575, 11.454], [0.922, 7.451, 7.516], [7.635, 2.421, 13.136], [7.32, 4.019, 13.16], [9.201, 5.213, 8.164], [2.935, 6.195, 13.615], [5.242, 5.523, 10.172], [3.167, 1.871, 7.615], [7.318, 8.254, 6.281], [9.857, 2.55, 22.124], [8.502, 9.554, 23.585], [3.251, 6.05, 23.595], [8.502, 6.05, 23.586], [9.87, 6.049, 22.118], [7.2, 4.297, 23.224], [9.87, 9.551, 22.116], [9.61, 6.059, 19.83], [2.491, 9.375, 14.524], [7.115, 9.628, 19.02], [1.955, 7.8, 23.225], [7.207, 7.8, 23.216], [1.882, 6.159, 19.466], [8.443, 0.814, 21.634], [6.052, 2.552, 23.653], [0.542, 2.512, 18.242], [8.312, 7.736, 19.406], [3.194, 4.292, 21.644], [4.268, 0.882, 18.019], [1.947, 0.802, 23.232], [9.696, 4.1, 18.15], [4.206, 9.642, 19.966], [4.647, 7.793, 18.142], [3.664, 6.194, 12.101], [5.458, 9.728, 17.852], [0.799, 2.55, 23.654], [5.722, 4.298, 21.84], [5.556, 2.713, 18.002], [2.961, 4.428, 19.468], [4.617, 6.05, 22.122], [0.474, 4.298, 21.841], [6.062, 6.055, 23.644], [1.673, 1.965, 16.512], [9.596, 2.475, 20.03], [3.206, 7.802, 21.64], [5.721, 0.804, 21.84], [4.605, 2.552, 22.131], [1.876, 2.746, 19.767], [3.084, 0.98, 19.611], [4.408, 6.004, 20.026], [6.063, 9.549, 23.646], [7.088, 2.3, 19.338], [5.732, 7.802, 21.828], [1.323, 0.638, 18.82], [7.2, 0.803, 23.223], [6.879, 4.341, 17.96], [4.617, 9.552, 22.124], [0.232, 9.646, 17.982], [3.243, 2.553, 23.613], [3.199, 7.768, 19.559], [8.444, 4.291, 21.636], [8.254, 4.2, 19.486], [0.81, 6.054, 23.648], [1.761, 8.715, 18.765], [3.251, 9.553, 23.596], [4.403, 2.639, 19.91], [0.473, 0.804, 21.841], [3.192, 0.814, 21.645], [5.759, 6.02, 18.369], [5.164, 3.008, 15.993], [1.949, 4.297, 23.231], [8.494, 2.552, 23.604], [0.858, 9.984, 16.105], [0.484, 7.801, 21.831], [7.085, 6.074, 19.856], [8.457, 7.802, 21.631], [8.377, 0.775, 19.507], [0.351, 5.91, 17.992], [9.559, 9.511, 19.942], [0.809, 9.548, 23.647], [4.356, 4.469, 17.994], [5.337, 9.107, 15.985], [8.524, 6.996, 16.048], [1.37, 7.101, 16.513], [3.227, 2.964, 12.733], [9.629, 8.134, 15.11], [9.671, 7.835, 17.891], [9.515, 0.904, 17.89], [1.472, 6.969, 13.667], [9.648, 5.687, 16.259], [4.288, 8.943, 14.56], [0.993, 8.131, 15.127], [7.26, 7.231, 17.566], [2.678, 5.838, 9.978], [2.083, 0.763, 15.262], [2.685, 4.702, 14.077], [4.076, 0.862, 14.984], [1.637, 4.306, 17.788], [0.349, 4.835, 14.422], [3.143, 4.028, 16.081]]}, "structure_after_r2SCAN": {"cell_angstrom": [10.5, 10.5, 29.0], "elements": "O Si O O O O Si O O O Si O O O Si O O Si O Si O Si O O O Si O Si Si O Si Si O O O O Si O O O O O Si O O O O O Si Si Si Si O O O O O O O O Si O O Si Si Si O O Si O Si O Hf O O O Hf Hf Hf O O O Hf Hf O O O Hf Hf O O Hf O O O O Hf O O Hf Hf Hf O O O O O O Hf O Hf O O O O O Hf O Hf Hf O Hf O Hf O O O O O O Hf O Hf O O O O O Hf Hf O O O O Ti O Na O O O O O Ti Ti O Na Ti O O O Na Na", "tags": "101011110110010110111010100010111101110000100001001010100100000101101100222222211122122112121111122112221122211121212121212121212211221212111211111111111111111111", "positions_angstrom": [[6.754, 1.791, 14.012], [9.276, 6.598, 9.063], [1.203, 10.128, 10.342], [2.996, 5.014, 5.346], [7.752, 1.972, 11.55], [10.323, 8.156, 11.533], [7.653, 5.769, 13.373], [10.464, 0.177, 12.542], [1.563, 6.036, 7.077], [8.751, 6.339, 10.533], [0.209, 1.768, 12.819], [9.256, 2.443, 7.631], [2.486, 1.594, 9.07], [6.638, 1.225, 16.673], [8.118, 1.306, 7.52], [8.98, 10.311, 10.465], [5.042, 8.175, 10.875], [5.619, 5.34, 8.617], [3.678, 0.209, 11.365], [2.676, 0.271, 10.055], [9.385, 2.367, 13.567], [3.418, 9.474, 7.6], [4.212, 7.273, 14.514], [8.483, 7.932, 8.545], [5.346, 9.55, 13.041], [4.455, 5.193, 6.049], [5.246, 6.572, 5.687], [1.819, 4.564, 6.414], [5.044, 9.717, 11.483], [4.248, 5.209, 7.707], [5.788, 1.78, 15.347], [1.07, 3.84, 10.53], [9.244, 6.104, 13.001], [7.509, 6.408, 14.833], [0.328, 7.123, 9.01], [6.574, 6.463, 12.363], [10.347, 9.77, 11.207], [2.619, 3.945, 10.666], [0.644, 3.569, 8.918], [4.739, 2.2, 7.763], [10.146, 8.079, 6.635], [4.772, 8.794, 7.024], [9.954, 6.541, 11.625], [6.522, 4.073, 8.098], [7.016, 1.912, 6.486], [3.622, 9.763, 9.203], [6.17, 6.789, 8.145], [6.296, 10.427, 10.78], [5.922, 2.996, 7.007], [5.887, 7.631, 6.772], [7.625, 0.756, 10.463], [8.675, 8.676, 7.119], [1.552, 1.859, 13.722], [8.685, 10.321, 7.168], [0.391, 2.641, 11.443], [0.257, 4.085, 6.31], [2.465, 3.141, 6.935], [0.518, 5.371, 11.154], [2.119, 8.528, 7.453], [7.323, 1.287, 8.934], [10.026, 3.853, 7.764], [3.101, 0.407, 6.867], [5.366, 3.873, 5.747], [5.274, 6.662, 11.441], [0.922, 7.451, 7.516], [7.828, 2.565, 13.085], [7.496, 4.157, 13.163], [9.201, 5.213, 8.164], [3.127, 6.4, 13.646], [5.334, 5.569, 10.187], [3.167, 1.871, 7.615], [7.318, 8.254, 6.281], [10.202, 2.896, 22.022], [8.847, 9.899, 23.482], [3.596, 6.395, 23.492], [8.846, 6.395, 23.484], [10.214, 6.394, 22.015], [7.545, 4.643, 23.121], [10.214, 9.896, 22.013], [9.949, 6.393, 19.73], [2.771, 9.598, 14.54], [7.456, 9.955, 18.949], [2.3, 8.145, 23.122], [7.551, 8.146, 23.113], [2.215, 6.511, 19.332], [8.788, 1.159, 21.532], [6.397, 2.897, 23.55], [0.853, 2.833, 18.171], [8.646, 8.072, 19.309], [3.538, 4.638, 21.541], [4.563, 1.204, 17.916], [2.292, 1.147, 23.129], [10.009, 4.422, 18.06], [4.563, 9.98, 19.861], [4.986, 8.105, 18.065], [3.86, 6.304, 12.144], [5.777, 10.048, 17.805], [1.144, 2.896, 23.551], [6.067, 4.643, 21.737], [5.886, 3.041, 17.916], [3.293, 4.768, 19.356], [4.962, 6.396, 22.019], [0.818, 4.643, 21.739], [6.406, 6.401, 23.542], [1.963, 2.216, 16.443], [9.934, 2.81, 19.934], [3.551, 8.148, 21.538], [6.066, 1.15, 21.737], [4.95, 2.897, 22.028], [2.222, 3.084, 19.667], [3.406, 1.317, 19.515], [4.739, 6.33, 19.926], [6.408, 9.894, 23.543], [7.424, 2.625, 19.238], [6.077, 8.147, 21.725], [1.61, 0.969, 18.803], [7.545, 1.148, 23.121], [7.205, 4.665, 17.874], [4.962, 9.897, 22.021], [0.556, 9.981, 17.916], [3.588, 2.898, 23.51], [3.53, 8.104, 19.452], [8.789, 4.636, 21.533], [8.578, 4.527, 19.393], [1.155, 6.399, 23.546], [2.183, 9.087, 18.546], [3.596, 9.898, 23.493], [4.741, 2.976, 19.802], [0.818, 1.15, 21.738], [3.537, 1.159, 21.543], [6.088, 6.341, 18.283], [5.479, 3.265, 15.9], [2.293, 4.643, 23.128], [8.838, 2.897, 23.501], [1.057, 10.259, 15.992], [0.829, 8.146, 21.729], [7.42, 6.412, 19.767], [8.802, 8.148, 21.528], [8.709, 1.108, 19.414], [0.656, 6.22, 17.901], [9.909, 9.847, 19.838], [1.154, 9.893, 23.545], [4.682, 4.793, 17.88], [5.656, 9.38, 15.944], [8.771, 7.284, 15.949], [1.645, 7.374, 16.386], [3.366, 3.275, 12.655], [9.854, 8.395, 14.976], [10.008, 8.165, 17.799], [9.838, 1.246, 17.797], [1.714, 7.247, 13.575], [9.893, 5.986, 16.188], [4.538, 9.085, 14.597], [1.218, 8.405, 15.037], [7.584, 7.575, 17.492], [2.672, 6.126, 10.178], [2.348, 0.99, 15.209], [2.799, 4.916, 14.09], [4.322, 1.107, 14.963], [1.948, 4.623, 17.69], [0.54, 5.107, 14.408], [3.437, 4.223, 16.018]]}, "run_times": ["melt and quench of 2 cells with the learned potential PET-MAD, 64 runs (162 atoms): 1,758 to 5,861 s each on 4 vCPUs (AMD EPYC, Intel Xeon).", "r²SCAN relaxation, 127 runs (162 atoms): 90 to 885 s each on 16 vCPUs (AMD EPYC, Intel Xeon).", "HSE06 single point, 4 runs (162 atoms): 445 to 780 s each on 16 vCPUs (AMD EPYC, Intel Xeon)."]}